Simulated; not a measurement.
{"formula": "Ba3CoC4", "space_group": "C2/m", "property": "magnetic ground state among collinear orders", "method": {"name": "r²SCAN", "program": "dft", "known_error": "On metals of V to Ni other than oxides and halides in our tests, it told rightly whether a magnet has a net moment or is an antiferromagnet in 82 of 96, made strong magnets' net moments 14% too large on average, and gave moments to 13 of 22 that have no magnetic order. Its competing phases and elements may have used any of our builds. Put on one zero, their energies agreed within 0.13 meV per atom in nine of ten, but about one magnetic run in fifty ended in another state."}, "notes": ["The moments are spins alone, and a site's is that within a sphere whose radius is about 0.4 of its atom's shortest bond.", "r²SCAN puts the magnetic metals Cr, Fe and Co too low in energy beside many of their compounds, so one that has been made can seem unstable, most of all where that element is among its competing phases.", "Plain r²SCAN's moments in the antiferromagnetic metals that we tested were about right where the measured ones are large, but 1 to 2 μB too high where those are about 2 μB or less. Plain r²SCAN also gives moments, small or large, to many metals that have no magnetic order."], "caution": "Some of these results are doubtful; see the notes after them.", "values": {"magnetic_order": "antiferromagnetic", "kind_of_order_is_decided_in_this_method": true, "net_moment_μB_per_formula_unit": 0.0, "site_moments_μB": {"Co": [0.88, -0.88]}, "list_of_orders": [{"order": "the ground state's order (spins opposed in none of the Co–Co pairs at 4.07 Å, all at 5.01 Å and none at 8.68 Å)", "energy_meV_per_magnetic_atom": -26}, {"order": "spins opposed in none of the Co–Co pairs at 4.07 Å, all at 5.01 Å and all at 8.68 Å", "energy_meV_per_magnetic_atom": -24}, {"order": "spins opposed in none of the Co–Co pairs at 4.07 Å, none at 5.01 Å and all at 8.68 Å", "energy_meV_per_magnetic_atom": -0.2}, {"order": "parallel spins", "energy_meV_per_magnetic_atom": 0}, {"order": "spins opposed in all of the Co–Co pairs at 4.07 Å, all at 5.01 Å and half at 8.68 Å", "energy_meV_per_magnetic_atom": 61}]}, "structure": {"cell": {"a": 16.881, "b": 4.058, "c": 5.015, "beta": 99.79}, "sites": [["Ba", "2a", 0, 0, 0], ["Ba", "4i", 0.1709, 0, 0.7129], ["Co", "2d", 0, 0.5, 0.5], ["C", "4i", 0.347, 0, 0.7716], ["C", "4i", 0.4092, 0, 0.6517]], "relaxed_in": "r²SCAN", "starting_structure": "a calculated one from the Alexandria database"}, "ground_state": {"method": "r²SCAN", "program": "dft", "energy_above_hull_meV_per_atom": 42}, "notes_on_the_results": {"notes": ["By their coarse meshes of k-points, the list's energies can be several meV off.", "Spins are parallel out to 4.06 Å, and opposed in all of the Co–Co pairs at 5.01 Å and in all at 6.45 Å. The spins form alternating (001) layers, 4.9 Å apart.", "This is the lowest state found from seven collinear starts. The list's distances and energies, per Co, are from rougher runs with fewer k-points, on the structure relaxed from parallel spins. With the two compared states relaxed and with the full k-points, this state lies 27 meV per Co below parallel spins. The list leaves out the state without moments, which lies at +55."]}}